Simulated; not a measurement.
{"formula": "Er2S3", "space_group": "P2_1/m", "property": "relaxed structure and ground state", "method": {"name": "PBEsol", "program": "VASP 6.6.1", "in_general": "The crystal is relaxed with density functional theory in VASP, a plane-wave PAW code, using PBEsol, a GGA functional, with spin. DFT starts from a learned potential's guess (PET-MAD or PET-OMat) where that lies near the starting structure, and from the starting structure too where the guess goes far. A few collinear magnetic orders are tried wherever a moment survives, and the relaxation keeps the starting symmetry unless such an order lowers it. All this is at 0 K, for perfectly ordered crystals, without zero-point energy, spin–orbit coupling, a Hubbard U or long-range dispersion forces. VASP gives the energies, forces and stresses, and our own optimiser moves the atoms and the cell, with the stress corrected for the finite cutoff.", "caveats": ["Holding 4f in the core can leave false steps in formation energy against La and Lu, which keep it in the valence. We haven't measured them in PBEsol. A frozen 4f shell overstates the lanthanides' contraction. In our r²SCAN tests against measured cells, insulators' volumes were typically 2% too large with Pr or Nd and 1 to 2% too small with Dy to Tm, against 0.5% too large with Y, La or Lu.", "Our PAW files hold the 4f electrons of Er in the core, as those of a trivalent ion, so its 4f moments and levels are left out unless a method treats that shell by name."]}, "notes": ["Er is calculated as trivalent, with its 4f electrons held in the core, so their moment and levels are left out.", "Holding 4f in the core can leave false steps in formation energy against La and Lu, which keep it in the valence. We haven't measured them in PBEsol. A frozen 4f shell overstates the lanthanides' contraction. In our r²SCAN tests against measured cells, insulators' volumes were typically 2% too large with Pr or Nd and 1 to 2% too small with Dy to Tm, against 0.5% too large with Y, La or Lu."], "structure": {"cell": {"a": 9.991, "b": 3.93, "c": 17.264, "beta": 98.67}, "sites": [["Er", "2e", 0.0153, 0.25, 0.1014], ["Er", "2e", 0.3104, 0.25, 0.4785], ["Er", "2e", 0.3116, 0.25, 0.7791], ["Er", "2e", 0.3759, 0.25, 0.0699], ["Er", "2e", 0.669, 0.25, 0.7189], ["Er", "2e", 0.9504, 0.25, 0.3848], ["S", "2e", 0.1328, 0.25, 0.9678], ["S", "2e", 0.18, 0.25, 0.3172], ["S", "2e", 0.2337, 0.25, 0.6261], ["S", "2e", 0.446, 0.25, 0.9248], ["S", "2e", 0.4938, 0.25, 0.232], ["S", "2e", 0.5472, 0.25, 0.5761], ["S", "2e", 0.7878, 0.25, 0.8699], ["S", "2e", 0.8645, 0.25, 0.2191], ["S", "2e", 0.8859, 0.25, 0.5335]], "relaxed_in": "PBEsol", "starting_structure": "a measured one from the Crystallography Open Database", "before_relaxation": {"space_group": "P2_1/m", "cell": {"a": 10.072, "b": 3.976, "c": 17.389, "beta": 98.66}, "sites": [["Er", "2e", 0.0132, 0.25, 0.1014], ["Er", "2e", 0.311, 0.25, 0.4794], ["Er", "2e", 0.313, 0.25, 0.7796], ["Er", "2e", 0.3755, 0.25, 0.07], ["Er", "2e", 0.6705, 0.25, 0.7188], ["Er", "2e", 0.9508, 0.25, 0.3849], ["S", "2e", 0.1331, 0.25, 0.9685], ["S", "2e", 0.1795, 0.25, 0.3171], ["S", "2e", 0.2321, 0.25, 0.6269], ["S", "2e", 0.4474, 0.25, 0.9244], ["S", "2e", 0.4925, 0.25, 0.2323], ["S", "2e", 0.5481, 0.25, 0.5762], ["S", "2e", 0.7892, 0.25, 0.8688], ["S", "2e", 0.863, 0.25, 0.2176], ["S", "2e", 0.8847, 0.25, 0.5335]]}}, "values": {"volume_Å3_per_atom": 22.33, "density_g_per_cm3": 6.4, "formation_energy_eV_per_atom": -2.119, "band_gap_eV": 1.24, "least_direct_gap_eV": 1.24, "magnetic_order_without_4f_moments": "none"}, "measured": ["Measured at an unlisted temperature: a = 10.072 Å, b = 3.976 Å, c = 17.389 Å and β = 98.66° (Journal of Alloys and Compounds 323, 91, 2001; COD 1526828). The relaxed volume is 2.7% smaller. In the measured cell, the relaxed fractional coordinates put every atom within 0.03 Å of its measured place."], "notes_on_the_results": {"notes": ["Relaxed Er₂S₃: space group P2_1/m, 30 atoms in the primitive cell, 22.33 Å³ per atom, 6.40 g/cm³", "Neighbours: Er1 and Er3 have 6 S at 2.64 to 2.79 Å [ErS₆ octahedron, angles 77 to 109°]. Er2, Er4 and Er6 have 7 S at 2.64 to 2.89 Å. Er5 has 6 S at 2.58 to 2.76 Å [ErS₆ octahedron, angles 84 to 98°]. S1, S2, S3 and S8 have 4 Er at 2.61 to 2.89 Å. S4 and S6 have 4 Er at 2.58 to 2.70 Å. S5, S7 and S9 have 5 Er at 2.70 to 2.87 Å. The shortest Er–Er distance is 3.71 Å.", "Formation energy: −2.119 eV per atom, from hcp Er (space group P6_3/mmc) and orthorhombic S₈ (space group Fddd).", "Magnetism: no moments survive from a start with parallel spins. Er's 4f moment is left out, since its 4f electrons are held in the core.", "Band gap (PBEsol): 1.24 eV, direct, at Γ."]}, "run_times": {"this_calculation": ["The learned potential PET-OMat, first guess at the structure, which DFT may not use (30 atoms): 8 s on 4 vCPUs (Intel Xeon).", "VASP, PBEsol single point, 2 runs (30 atoms): 2.2 min (30 k-points) and 4.5 min (8 k-points, spin-polarised, light settings) on 32 vCPUs.", "The learned potential PET-OMat, finite-difference Hessian to precondition DFT's relaxation (30 atoms): 10 s on 4 vCPUs (Intel Xeon).", "VASP, PBEsol relaxation (30 atoms, 8 k-points, 3 steps): 2.3 min on 32 vCPUs (AMD EPYC).", "VASP, PBEsol single point with band energies (30 atoms, 16 k-points, bands at 57 k-points): 4.1 min on 32 vCPUs (AMD EPYC).", "Together these used 7.0 vCPU-hours."]}}